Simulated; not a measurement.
{"formula": "BaVO2(SeO3)F", "space_group": "Pbca", "property": "effective masses", "method": {"name": "r²SCAN without spin–orbit coupling or phonons, as the bare bands' conductivity masses, averaged over each edge's carriers at 300 K", "program": "The DFT code and BoltzTraP2 26.3.1"}, "notes": ["A carrier's mass is the harmonic mean over directions.", "The distance to the next band is the least at one k-point, among the states within 0.1 eV of the edge.", "A density-of-states mass gives the effective density of states at 300 K, and can lie under the conductivity mass where a band isn't parabolic.", "Values are capped at 50 mₑ. A heavier mass is only rough, and the interpolation's noise can make it far too light.", "Coordinates of k are in the reciprocal axes of the conventional cell.", "The remaining notes are on the crystal's structure and ground state.", "In our tests on thirteen oxides of pentavalent V, the gap in r²SCAN was from 13% narrower than the measured one to 30% wider, and more often wider."], "caution": "Some of these results are doubtful; see the notes after them.", "values": {"electron_mass_mₑ": "over 50", "electron_masses_by_direction_mₑ": {"along a": 48, "along b": "over 50", "along c": "over 50"}, "electron_density_of_states_mass_mₑ": 29, "effective_density_of_conduction_states_at_300_K_per_cm3": 4e+21, "conduction_bottom_at": "zone-boundary point k = (0, 0.5, 0)", "distance_to_the_next_conduction_band_eV": 0.0, "hole_mass_mₑ": 5.8, "hole_masses_by_direction_mₑ": {"along b": 3.5, "along c": 6.0, "along a": 18}, "hole_density_of_states_mass_mₑ": 5.8, "effective_density_of_valence_states_at_300_K_per_cm3": 3.5e+20, "valence_top_at": "Γ", "distance_to_the_next_valence_band_eV": 0.0}, "structure": {"cell": {"a": 8.394, "b": 13.133, "c": 10.134}, "sites": [["Ba", "8c", 0.1344, 0.187, 0.2324], ["V", "8c", 0.074, 0.5961, 0.9482], ["Se", "8c", 0.1748, 0.5805, 0.544], ["O", "8c", 0.0385, 0.0152, 0.3764], ["O", "8c", 0.129, 0.6026, 0.3878], ["O", "8c", 0.1451, 0.1467, 0.559], ["O", "8c", 0.1484, 0.6694, 0.8339], ["O", "8c", 0.2365, 0.046, 0.042], ["F", "8c", 0.0938, 0.7028, 0.0914]], "relaxed_in": "r²SCAN", "starting_structure": "a measured one from the Crystallography Open Database"}, "ground_state": {"method": "r²SCAN", "program": "dft", "energy_above_hull_meV_per_atom": 0, "magnetic_order": "none"}, "notes_on_the_results": {"notes": ["The conduction band comes within 0.02 eV of its bottom at Γ too.", "Electrons, whose edge lies at the zone-boundary point k = (0, 0.5, 0): 47.7 mₑ along a, 130 along b and 460 along c, with a harmonic mean of 98. Their band comes within 0.02 eV of that edge at Γ, where the gap counts as direct. Their density-of-states mass, with all bands and valleys, is 29.2 mₑ. Two bands meet at the edge, to within 5 meV."], "on_the_method": {"known_error": "We have no test on bands as narrow as its electrons' and holes', whose masses depend strongly on the functional, and whose real carriers often hop as small polarons."}}, "run_times": {"this_property": ["r²SCAN single point with band energies, 8 runs (72 atoms, 12 k-points): from 16 s (bands at 1 k-point) to 3.7 min (bands at 160 k-points) on 16 vCPUs (AMD EPYC), summing to 17 min.", "BoltzTraP2, band interpolation and Boltzmann transport (72 atoms, 36 bands, 174 irreducible k-points): 5 s on 4 vCPUs (AMD EPYC).", "Together these used 4.6 vCPU-hours."]}}